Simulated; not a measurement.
{"formula": "Fe2Ni3Ir5", "space_group": "C2/m", "property": "relaxed structure and formation energy", "method": {"name": "r²SCAN", "program": "dft", "known_error": "On magnetic metals in our tests, it missed measured formation enthalpies by 0.08 eV per atom and volumes by 2% on average. Its competing phases and elements may have used any of our builds. Put on one zero, their energies agreed within 0.13 meV per atom in nine of ten, but about one magnetic run in fifty ended in another state."}, "notes": ["A learned potential took the relaxation's first steps, and DFT finished it. No distortion of lower symmetry was looked for, except any that an order of spins or orbitals brings, so the crystal may be unstable against one.", "The values with spin–orbit coupling rest on a further run, with no atom moved and the spins started along c. All the others leave it out.", "The hull is built from a list of measured and predicted phases of these elements, in the same method. Most of those were relaxed by a learned potential and then loosely by DFT, which in a few left the potential's cell as it was.", "In our tests the cohesive energies of 22 transition metals missed by 0.4 eV per atom on average, and a compound carries its elements' errors in proportion.", "The states at the Fermi level are averaged over about 0.1 eV.", "A label such as Ni1 counts that element's sites, in the structure's order.", "The formation energy is relative to ferromagnetic bcc Fe, ferromagnetic fcc Ni and fcc Ir.", "Our list of phases has no other structure of this formula, so none was compared.", "r²SCAN puts the magnetic metals Cr, Fe and Co too low in energy beside many of their compounds, so one that has been made can seem unstable, most of all where that element is among its competing phases. In our tests, the formation energies of CoSb, Co₂P, Zr₂Co, HfCo₂, FeGe, FeSi and Cr₃Si lay about 0.1 to 0.2 eV per atom above measured ones, but those of Pt's alloys with Cr or Fe (CrPt₃, FePt, FePt₃ and Fe₃Pt) lay about as far below.", "r²SCAN can give a metal moments that are too large, or that the real one lacks, and can choose the wrong order."], "values": {"formation_energy_eV_per_atom": -0.072, "energy_above_hull_meV_per_atom": 31, "cohesive_energy_eV_per_atom": 5.96, "band_gap_eV": 0.0, "states_at_fermi_level_per_eV_per_atom": 0.74, "unenhanced_sommerfeld_coefficient_mJ_per_K2_per_mol_of_atoms": 1.75, "density_g_per_cm3": 16.21, "volume_Å3_per_atom": 12.79, "magnetic_order": "antiferromagnetic", "kind_of_order_is_decided_in_this_method": true, "net_moment_μB_per_formula_unit": 0.0, "formation_energy_with_spin_orbit_eV_per_atom": -0.079, "band_gap_with_spin_orbit_eV": 0.0, "states_at_fermi_level_with_spin_orbit_per_eV_per_atom": 0.77, "dimensions_of_bonding": 3, "is_polar": false, "nearest_neighbours_Å": {"Fe–Ir": 2.58, "Ir–Ir": 2.58, "Fe–Ni": 2.59, "Ni–Ir": 2.6}, "neighbours": {"Fe": "6 Ir at 2.58 to 2.67 Å, 4 Ni (2 at 2.59, 1 at 2.60 and 1 at 2.64 Å) and 2 Fe at 2.68 Å [cuboctahedron]", "Ni1": "10 Ir (4 at 2.61, 2 at 2.63 and 4 at 2.64 Å) and 2 Ni at 2.72 Å [cuboctahedron]", "Ni2": "4 Fe (2 at 2.59, 1 at 2.60 and 1 at 2.64 Å), 7 Ir (2 at 2.60, 3 at 2.61 and 2 at 2.63 Å) and 1 Ni at 2.72 Å [cuboctahedron]", "Ir1": "6 Fe (4 at 2.60 and 2 at 2.67 Å), 4 Ni at 2.61 Å and 2 Ir at 2.65 Å [cuboctahedron]", "Ir2": "6 Ir at 2.58 to 2.74 Å, 5 Ni (2 at 2.60, 1 at 2.63 and 2 at 2.64 Å) and 1 Fe at 2.62 Å [cuboctahedron]", "Ir3": "5 Ir at 2.58 to 2.74 Å, 2 Fe at 2.58 Å and 5 Ni (3 at 2.61 and 2 at 2.63 Å) [cuboctahedron]"}, "lowest_mixture_of_other_formulas": [{"formula": "FeIr7", "space_group": "Fm-3m", "share_of_atoms": 0.533, "formation_energy_eV_per_atom": -0.071, "structure_is_from": "Alexandria"}, {"formula": "FeNi3", "space_group": "Pm-3m", "share_of_atoms": 0.4, "formation_energy_eV_per_atom": -0.13, "structure_is_from": "the Materials Project"}, {"formula": "FeIr", "space_group": "Pm-3m", "share_of_atoms": 0.067, "formation_energy_eV_per_atom": -0.2, "structure_is_by_analogy": true}], "energy_above_that_mixture_meV_per_atom": 31}, "structure": {"cell": {"a": 8.304, "b": 3.651, "c": 8.437, "beta": 90.76}, "sites": [["Fe", "4i", 0.1945, 0, 0.3968], ["Ni", "2a", 0, 0, 0], ["Ni", "4i", 0.1058, 0, 0.696], ["Ir", "2d", 0, 0.5, 0.5], ["Ir", "4i", 0.299, 0, 0.105], ["Ir", "4i", 0.4045, 0, 0.7981]], "relaxed_in": "r²SCAN", "before_relaxation": {"source": "a calculated one from the Alexandria database", "space_group": "C2/m", "cell": {"a": 8.359, "b": 3.685, "c": 8.457, "beta": 91.05}, "sites": [["Fe", "4i", 0.1955, 0, 0.3978], ["Ni", "2a", 0, 0, 0], ["Ni", "4i", 0.1053, 0, 0.6925], ["Ir", "2d", 0, 0.5, 0.5], ["Ir", "4i", 0.299, 0, 0.1049], ["Ir", "4i", 0.4031, 0, 0.796]]}}, "run_times": {"relaxation_and_ground_state": ["The learned potential PET-OMat, first guess at the structure, which DFT may not use (10 atoms): 11 s on 4 vCPUs (AMD EPYC).", "r²SCAN single point (10 atoms, 80 k-points, spin-polarised): 3.4 min on 4 vCPUs (AMD EPYC).", "r²SCAN relaxation, 2 runs (spin-polarised, 5 steps): 25 s (10 atoms, 320 k-points) and 37 s (20 atoms, 160 k-points) on 16 vCPUs (AMD EPYC).", "r²SCAN single point (10 atoms, 384 k-points, light settings): 19 s on 4 vCPUs (AMD EPYC).", "r²SCAN single point, 17 runs (spin-polarised): from 14 s (10 atoms, 384 k-points, light settings) to 64 s (40 atoms, 144 k-points, light settings) on 16 vCPUs (AMD EPYC), summing to 7.9 min.", "r²SCAN single point with band energies (20 atoms, 405 k-points, bands at 214 k-points, spin-polarised): 93 s on 16 vCPUs (AMD EPYC).", "r²SCAN single point with density of states (20 atoms, 80 k-points, 640-point k-mesh for the density of states, spin-polarised): 48 s on 16 vCPUs (AMD EPYC).", "r²SCAN+SOC single point with density of states (20 atoms, 80 k-points, 640-point k-mesh for the density of states): 2.9 min on 16 vCPUs (AMD EPYC).", "Together these used 4.0 vCPU-hours."]}}